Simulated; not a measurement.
{"film": "amorphous InGaZnO₄ of low density (4.75 g/cm³)", "defect": "an oxygen vacancy", "method": "Plane-wave PAW DFT in VASP 6.6.1, with the potentials In_d, Ga_d_GW, Zn, O and H, at 450 eV, in a periodic amorphous cell of about 72 metal atoms, made self-consistent at the one k-point (¼, ¼, ¼). Each run begins with a rough one in PBEsol, which in a charged cell gives a BRMIX warning, as it starts from neutral atoms. Every run is a single point at a structure that r²SCAN relaxed in our DFT code, in a cell that a learned potential had quenched. A defect's structure is a minimum from a search about one site. It needn't be the lowest there, nor its charge the stable one. The cell has one defect for about 100 O, and a uniform background cancels any charge. Its O are matched to the perfect film's by the least movement, which also names any vacant site, and a distance from the defect is from the nearest of that site and its H. The O K edge is the absorption of X-rays by one O's 1s electron, in the dipole approximation, as the mean of three polarisations. The cell is made self-consistent, without spin, with a whole 1s electron or half of one taken from that O and from the cell, in the meta-GGA r²SCAN or LAK. With that density held, the empty levels are found at four special k-points. A line's energy is its level, plus the cost in total energy of the whole hole in the same functional, plus one constant for each method, which puts crystalline ZnO's highest peak at 537.6 eV, the median of seven published spectra, which span 1.1 eV. Lines are Gaussians, 1 eV wide at half height, and there are no vibrations or excitations of a second electron. Everything is for 528 to 548 eV. The edge is where the cross-section first reaches 0.25 Mb, the mean energy is weighted by it, and a peak is a maximum that stands out by 3% of the highest. An initial-state shift is the depth of r²SCAN's 1s level with no hole, less the mean in the perfect cell. For that, the levels of the half of the atoms that lie furthest from the defect are aligned with the perfect cell's. The O is the hydroxyl's, or at a vacancy the one within 4 Å whose level the vacancy changes most, up or down. It's compared with the O at the same site of the perfect film. A film's spectrum would be the mean over all its O. In, Ga and Zn count as bonded to O within 2.65, 2.35 and 2.5 Å, and to H within 2.45, 2.2 and 2.25, and H to O within 1.3.", "film's_making": "The film is modelled by 8 cubic, periodic and stoichiometric cells of 168 atoms, with no surface and no hydrogen of their own. A learned potential cooled each from a melt, at 10 K/ps from 1,900 to 700 K, in a swollen box that it then released, which left it less dense, with wider voids. r²SCAN relaxed the cells to zero pressure, though a cube keeps a shear stress of about 1 GPa, and aged them: it put a vacancy (neutral, and +2) or a proton at each O, or a hydride beside each metal atom, relaxed, undid that and relaxed again, and kept any form that was over 0.04 eV lower with no O–O or metal–metal bond. A wider search can still find lower ones. A sputtered or ALD film isn't made so, and its structure may differ.", "known_errors": "At three sites in r²SCAN with a whole hole, a 3×3×3 mesh in place of the four k-points changed the cross-section by 1% on average, and moved the edge and peaks by at most 0.1 eV, though a faint peak can come or go. No larger cell was tried, and no second code has repeated a spectrum.", "lab_check": "Six measured peaks of crystalline β-Ga₂O₃, In₂O₃ and Mg(OH)₂ were compared with our nearest ones. On the scale that we had fixed beforehand, from the highest peaks of ZnO and MgO, r²SCAN's with a whole hole were 1.0 eV off on average, or 30% of the peaks' spacing, which misses our bar of 15%. That matched different peaks of MgO, so after seeing the spectra we set the scale here on ZnO alone. On it the miss is 0.5 eV (15%) with a whole hole in either functional, which is no fresh test. Half a hole does as well on the oxides, but gives no separate first peak in the hydroxide. The heights weren't checked, and we found no measured spectrum of a film like these or of a defect.", "series": "O K edges: oxygen vacancies in amorphous InGaZnO₄ of low density (4.75 g/cm³)", "cell": {"name": "cell 5, site 161", "atoms_with_no_defect": "In24 Ga24 Zn24 O96", "side_Å": 13.77, "film's_density_g/cm³": 4.75}, "charge": "0", "metals_about_the_vacant_site_in_the_perfect_film": "In2Ga", "atoms_within_4_Å_of_the_defect_or_described_below,_by_their_numbers_in_this_cell,_xyz_in_Å": "the vacant site: 0.00 0.00 0.00; Ga 41: 0.34 -0.35 -1.55; In 19: -1.66 -0.66 0.24; In 5: 1.07 -0.02 2.20; O 113: -0.99 -0.36 2.27; O 102: 2.04 0.43 -1.74; O 98: -0.71 0.71 -2.67; O 139: 2.14 1.54 1.43; O 109: 2.17 -1.58 1.35; O 161: 0.35 -2.16 -2.08; O 77: -3.02 0.83 -0.51; O 155: -0.85 -2.99 0.75; Ga 33: -2.18 1.64 -1.96; In 12: 3.34 1.24 -0.28; Zn 49: -0.25 -3.81 -1.02; In 9: 1.10 -3.41 1.69", "O": "atom 139", "is": "the most changed O within 4 Å", "neighbours_(and_how_many_O_each_metal_has)": "Zn at 1.92 Å (4 O), In at 2.04 Å (4 O), In at 2.11 Å (5 O)", "from_the_defect_Å": 3.0, "in_the_perfect_film": "Zn at 1.89 Å (4 O), In at 2.06 Å (5 O), In at 2.10 Å (5 O)", "moved_from_there_Å": 0.1, "initial-state_shift_in_r²SCAN_eV": 0.13, "of_which_the_change_from_the_perfect_film_eV": 0.35, "absorption_in_the_perfect_film": {"cross-section_in_Mb_at_every_0.5_eV_from_528_eV": {"r²SCAN, whole hole": "0.00 0.00 0.00 0.00 0.01 0.04 0.13 0.28 0.54 0.79 0.87 0.90 0.85 0.75 0.73 0.74 0.76 0.77 0.68 0.62 0.65 0.69 0.62 0.50 0.43 0.39 0.37 0.37 0.39 0.40 0.39 0.38 0.37 0.34 0.33 0.34 0.34 0.34 0.35 0.36 0.36", "r²SCAN, half a hole": "0.00 0.00 0.00 0.00 0.03 0.08 0.16 0.27 0.43 0.66 0.85 0.92 0.89 0.85 0.84 0.82 0.91 0.92 0.81 0.81 0.91 0.92 0.80 0.65 0.55 0.51 0.48 0.49 0.49 0.48 0.47 0.46 0.42 0.39 0.40 0.40 0.39 0.38 0.38 0.38 0.37", "LAK, whole hole": "0.00 0.00 0.00 0.00 0.01 0.05 0.15 0.33 0.59 0.80 0.88 0.90 0.81 0.73 0.71 0.70 0.73 0.73 0.63 0.58 0.63 0.68 0.61 0.50 0.41 0.35 0.35 0.37 0.38 0.38 0.38 0.37 0.34 0.32 0.33 0.33 0.33 0.34 0.34 0.35 0.34"}, "peaks_in_eV_(and_Mb)": {"r²SCAN, whole hole": "533.5 (0.90), 536.3 (0.78), 538.5 (0.69), 542.3 (0.40)", "r²SCAN, half a hole": "533.6 (0.92), 536.2 (0.94), 538.3 (0.94)", "LAK, whole hole": "533.3 (0.90), 536.2 (0.74), 538.5 (0.68), 542.8 (0.39)"}, "edge_eV": {"r²SCAN, whole hole": 531.41, "r²SCAN, half a hole": 531.43, "LAK, whole hole": 531.32}, "mean_energy_eV": {"r²SCAN, whole hole": 538.22, "r²SCAN, half a hole": 538.44, "LAK, whole hole": 538.14}}, "absorption_with_the_defect": {"cross-section_in_Mb_at_every_0.5_eV_from_528_eV": {"r²SCAN, whole hole": "0.00 0.00 0.00 0.00 0.00 0.05 0.18 0.40 0.59 0.71 0.75 0.83 0.94 0.85 0.77 0.78 0.79 0.77 0.66 0.60 0.64 0.66 0.56 0.44 0.39 0.35 0.32 0.31 0.32 0.35 0.35 0.34 0.37 0.39 0.39 0.39 0.39 0.37 0.35 0.36 0.39", "r²SCAN, half a hole": "0.00 0.00 0.00 0.00 0.01 0.07 0.23 0.43 0.57 0.63 0.65 0.81 0.96 0.94 0.93 0.92 0.97 0.96 0.83 0.81 0.90 0.89 0.73 0.59 0.50 0.44 0.41 0.41 0.42 0.41 0.39 0.40 0.43 0.44 0.45 0.46 0.44 0.40 0.39 0.41 0.41", "LAK, whole hole": "0.00 0.00 0.00 0.00 0.01 0.07 0.22 0.42 0.59 0.71 0.77 0.89 0.92 0.80 0.76 0.76 0.75 0.71 0.60 0.56 0.60 0.63 0.54 0.44 0.38 0.32 0.30 0.31 0.32 0.34 0.34 0.35 0.38 0.38 0.37 0.38 0.38 0.36 0.35 0.37 0.38"}, "peaks_in_eV_(and_Mb)": {"r²SCAN, whole hole": "534.0 (0.94), 538.4 (0.66), 544.6 (0.39)", "r²SCAN, half a hole": "534.1 (0.97), 536.2 (0.99), 538.2 (0.92), 545.4 (0.46)", "LAK, whole hole": "533.8 (0.94), 538.4 (0.63), 545.8 (0.38)"}, "edge_eV": {"r²SCAN, whole hole": 531.17, "r²SCAN, half a hole": 531.04, "LAK, whole hole": 531.08}, "mean_energy_eV": {"r²SCAN, whole hole": 538.18, "r²SCAN, half a hole": 538.34, "LAK, whole hole": 538.12}}, "change_from_the_perfect_film_eV": {"edge": {"r²SCAN, whole hole": -0.25, "r²SCAN, half a hole": -0.39, "LAK, whole hole": -0.24}, "mean energy": {"r²SCAN, whole hole": -0.03, "r²SCAN, half a hole": -0.09, "LAK, whole hole": -0.02}}, "run_times": ["r²SCAN ground state, with core levels and field gradients, in VASP, 2 runs (167 to 168 atoms): 758 to 880 s each on 16 vCPUs (AMD EPYC, Intel Xeon).", "r²SCAN single point with a core hole, and its absorption at that density, in VASP, 2 runs (167 to 168 atoms): 2,516 to 3,203 s each on 16 vCPUs (AMD EPYC).", "r²SCAN single point with half a core hole, and its absorption at that density, in VASP, 2 runs (167 to 168 atoms): 3,755 to 4,340 s each on 16 vCPUs (AMD EPYC, Intel Xeon).", "LAK single point with a core hole, and its absorption at that density, in VASP, 2 runs (167 to 168 atoms): 1,883 to 1,987 s each on 16 vCPUs (AMD EPYC).", "LAK ground state, with core levels and field gradients, in VASP, 2 runs (167 to 168 atoms): 662 to 1,189 s each on 16 vCPUs (Intel Xeon)."]}